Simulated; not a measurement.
{"formula": "LiCaAlF6", "space_group": "P-31c", "property": "the elastic constants, and the bulk, shear and Young's moduli, in HSE06", "method": {"name": "small strains in HSE06, starting from the crystal as relaxed in HSE06", "program": "dft", "run_in": "HSE06", "as_run": ["The DFT code strained the relaxed crystal in HSE06. Its stresses are corrected for a coarse k-mesh by runs of r²SCAN."], "in_general": "The crystal is relaxed in HSE06, with D3 dispersion if its ground state is in HSE06+D3 or has layers, chains or molecules, and strained slightly along each independent direction, in its magnetic order. Each cell's atoms are relaxed on a coarse k-mesh, and r²SCAN's change of stress on a fine one corrects for that, except in magnetic, correlated or nearly gapless insulators. The moduli are Hill's means at 0 K. The DFT code relaxes the crystal and each strained cell's atoms, and gives the stresses. Our own scripts combine them and fit the constants."}, "notes": ["The DFT code strained the relaxed crystal in HSE06. Its stresses are corrected for a coarse k-mesh by runs of r²SCAN."], "values": {"bulk_modulus_in_HSE06_in_GPa": 71, "shear_modulus_in_HSE06_in_GPa": 38, "Young's_modulus_in_HSE06_in_GPa": 97}, "structure": {"cell": {"a": 5.018, "c": 9.689}, "sites": [["Li", "2c", "1/3", "2/3", 0.25], ["Ca", "2b", 0, 0, 0], ["Al", "2d", "2/3", "1/3", 0.25], ["F", "12i", 0.0308, 0.3763, 0.6438]], "relaxed_in": "HSE06", "starting_structure": "a measured one from the Crystallography Open Database"}, "notes_on_the_results": {"notes": ["Elastic constants in GPa (atoms relaxed under strains of about 1%, x along a and y in the plane of a and b): C₁₁ = 119, C₁₂ = 42.5, C₁₃ = 50.5, C₃₃ = 110, C₄₄ = 49.9, C₁₅ = 17.6.", "A polycrystal, by Hill's mean: bulk modulus 70.5 GPa, shear modulus 38.0 GPa, Young's modulus 96.7 GPa, Poisson's ratio 0.27.", "Held at the hybrid's lattice and not its own, and with its atoms relaxed, r²SCAN gives a bulk modulus of 69.2 GPa and a shear modulus of 37.9 GPa."]}, "run_times": {"this_calculation": ["r²SCAN relaxation in a fixed cell for the elastic constants, 5 runs (18 atoms, 108 k-points): from 5 s (3 steps) to 11 s (4 steps) on 16 vCPUs (AMD EPYC), summing to 42 s.", "HSE06 relaxation in a fixed cell for the elastic constants, 4 runs (18 atoms, 18 k-points): from 11 s (3 steps) to 49 s (2 steps) on 16 vCPUs, summing to 1.7 min.", "r²SCAN single point for the elastic constants, 8 runs (18 atoms): from 7 s (18 k-points) to 19 s (108 k-points) on 4 vCPUs (Intel Xeon), summing to 94 s.", "Together these used 44 vCPU-minutes."]}}